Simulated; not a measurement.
{"property": "adsorption energy", "adsorbate": "HfCp(NMe2)3", "adsorbate_name": "(cyclopentadienyl)tris(dimethylamido)hafnium", "adsorbate_formula": "C11H23HfN3", "surface": "bare monoclinic WO₃(001)", "series": ["Adsorption of compounds of Hf on bare monoclinic WO₃(001), changing the ligands", "Adsorption of HfCp(NMe2)3 on bare oxides, changing the oxide"], "definition": "The energy of the slab with one adsorbate, less those of the relaxed clean slab and the free adsorbate, so that a negative one means binding. It has no zero-point, thermal or spin–orbit term.", "method": "Plane-wave PAW DFT, with a dipole correction and Gaussian smearing of 0.01 eV, extrapolated to none. r²SCAN+rVV10 relaxed the slabs at a cutoff of 570 eV with a shifted 2×2 mesh. rev-vdW-DF2, RPBE-D3 and HSE06-D3 are self-consistent single points on those structures, at 510 eV. D3 is the dftd3 library's, with zero damping for RPBE and Becke–Johnson damping for HSE06. The free adsorbate is in a box, at Γ, relaxed from a conformer that the learned potential OrbMol chose. The DFT code's cutoffs are the middle of a smooth edge, and its single points have its search for lower electronic states. Its runs with the adsorbate are spin-polarised, with a free moment. This state may have a partly filled band, so it and the clean slab also had single points with a shifted 4×4 mesh. Those lower its energy in r²SCAN+rVV10 by 0.14 eV (7% of the first value), and give the values here. The structures were relaxed on the first mesh, from which the levels, moments and other properties come too. The lowest few structures were ranked again on the denser mesh, which gives the other relaxed structures' energies.", "slab": "The slab was cut from the bulk crystal, with 4 layers of octahedra, of which the lowest 2 are held. Half of the outer W keep their upright O. Its back is bare and relaxed. Its cell has 96 O and 32 W, and one adsorbate on one side, which is 0.92 per nm².", "search": "The learned potential PET-MAD with D3 and another learned potential proposed poses from 240 starts and 48 further moves. DFT took a few steps in 14 trials, and went on to relax 4. The search was for the whole molecule, and didn't look for its reactions, whose products may lie much lower. A further search with PET-MAD, from 80 more starts, let the molecule's ligands slip on its metal, and DFT's trials include its best whole poses. Starts were put in contact, so a barrier may lie between the gas and a structure here.", "known_errors": "Against 25 measured energies of small molecules on bare MgO, TiO₂ and ZnO, r²SCAN+rVV10 passed our check. It missed them by 0.12 eV on average (20% of their mean), always binding too strongly, and changes between like cases by 0.08 eV (23%). The other methods' errors in the energies were 9% in rev-vdW-DF2, 17% in RPBE-D3, 24% in HSE06-D3 and 19% in ωB97M-V. None of those adsorbates had Hf, so this case counts as unchecked. In 76 adsorptions of molecules on silicon and, less often, its oxide and nitride, mostly weak ones, the mean differences from our values corrected to CCSD(T) were 8% (0.05 eV) for r²SCAN+rVV10, 10% for rev-vdW-DF2, 12% for ωB97M-V, 15% for RPBE-D3 and 17% for HSE06-D3. In 70 random cases, two searches that were at least as thorough as this one differed by over 0.05 eV in five (by up to 1.2 eV, or about 50%), and in a sixth only one of them found a minimum with the molecule whole. So a lower structure is missed in a few per cent or more. In 25 cases, 1.3 to 2 times the area moved the energy by 0.02 eV on average (1%), and 0.19 at most. In 27 cases on nine crystalline faces, a slab half as thick again moved it by 0.01 eV on average (1%) and 0.08 at most, but on rutile TiO₂(110) the thickness moved it by up to 0.3 eV (12%).", "notes": ["The crystal's relaxed lattice is up to 2.5% from the measured one (Acta Cryst. B 25, 1420), and the slab's W planes lie 3 to 4% further apart than in that relaxed crystal."], "doubts": ["Some of these results are doubtful; see the notes after them."], "why_null": {"HSE06-D3": "It was run only on the first mesh, which is too coarse for this state."}, "energy_from_the_free_adsorbate_on_the_first_mesh_which_is_too_coarse_eV": {"r²SCAN+rVV10": -2.02, "rev-vdW-DF2": -1.68, "RPBE-D3": -1.66, "HSE06-D3": -1.86}, "in_r²SCAN+rVV10": {"geometry": {"about": "A bond here is a distance within 0.4 Å of the sum of two covalent radii, or 0.3 Å with H.", "binding": "Its Hf is bonded to 1 O of the surface.", "bonds_to_the_surface": {"adsorbate Hf (which had bonds to 5 C and 3 N) to surface O (which had bonds to 1 W)": {"ang": [2.16], "bond_index_ICOBI": [0.45]}}, "height_of_its_lowest_C_over_the_outermost_O_ang": 1.12, "its_most_changed_bonds_free_and_adsorbed_ang": {"Hf–N": [[2.042, 2.157], [2.047, 2.155], [2.036, 2.046]], "Hf–C": [[2.537, 2.483], [2.554, 2.505], [2.512, 2.499], [2.559, 2.553]], "C–N": [[1.447, 1.436], [1.457, 1.447], [1.447, 1.452], [1.447, 1.451]]}, "largest_move_in_the_slab_but_for_H_ang": {"W": 0.1}, "shortest_distance_to_its_periodic_images_ang": 3.48}, "parts_of_the_energy_on_the_first_mesh_eV": {"straining_the_slab": 0.28, "straining_the_adsorbate": 1.63, "between_its_periodic_images_without_the_slab": -0.05, "joining_the_two_in_those_shapes": -3.88}, "rVV10's_term_within_the_whole_eV": -0.84, "bader_charges_e": {"net_on_the_adsorbate's_atoms": 0.89, "at_its_closest_bonds_before_and_after": {"adsorbate Hf (which had bonds to 5 C and 3 N)": [2.35, 2.44], "surface O (which had bonds to 1 W)": [-0.79, -1.05]}}, "dipole_of_the_free_adsorbate_debye": 0.21, "shift_of_the_vacuum_level_on_adsorption_eV": -2.06, "moments_muB": {"free_adsorbate": 0.0, "clean_slab": 0.0, "slab_with_the_adsorbate": 0.0, "of_which_on_the_adsorbate_by_hirshfeld": 0.99, "largest_on_an_atom_of_the_slab": {"W": -0.12}}, "other_relaxed_structures": [{"binding": "Its C is near enough to the surface's W for a long or partial bond.", "closest_bonds": ["adsorbate C (which had bonds to 2 C, 1 H and 1 Hf) to surface W (which had bonds to 5 O), 3.04 Å"], "energy_from_the_same_zero_eV": -1.47}], "structure": {"about": "In Å, from the slab's nearest atom, with z along the outward normal.", "cell_ang": [[10.416, 0.0, 0.0], [-0.042, 10.416, 0.0], [0.0, 0.0, 40.0]], "adsorbate": ["Hf -0.09 0.54 2.09", "C -1.63 2.04 3.37", "C -1.00 2.90 2.45", "C -1.39 2.51 1.15", "C -2.28 1.42 1.27", "C -2.44 1.13 2.64", "H -1.54 2.07 4.45", "H -0.33 3.72 2.68", "H -1.02 2.97 0.24", "H -2.74 0.87 0.46", "H -3.05 0.34 3.05", "C 1.89 -0.47 4.32", "N 1.04 0.63 3.92", "C 1.40 1.81 4.67", "H 2.96 -0.25 4.14", "H 1.79 -0.66 5.40", "H 1.63 -1.38 3.78", "H 0.81 2.67 4.36", "H 1.24 1.65 5.74", "H 2.46 2.06 4.54", "C 2.76 0.27 1.24", "N 1.82 1.33 1.49", "C 2.42 2.63 1.46", "H 2.30 -0.72 1.39", "H 3.12 0.32 0.20", "H 3.65 0.34 1.89", "H 3.14 2.71 0.63", "H 1.68 3.42 1.35", "H 3.01 2.82 2.37", "C -0.22 -2.60 1.45", "N -0.41 -1.47 2.34", "C -1.03 -1.90 3.57", "H -1.17 -3.08 1.20", "H 0.27 -2.30 0.52", "H 0.41 -3.37 1.92", "H -1.15 -1.07 4.28", "H -0.43 -2.67 4.08", "H -2.03 -2.34 3.39"], "nearest_atoms_of_the_slab": ["O 0.00 0.00 0.00", "O 4.07 1.21 -1.72", "O 0.31 4.91 0.06", "O -3.67 1.43 -1.71", "O -4.83 -0.33 0.02", "O -0.92 3.78 -2.14", "O 1.50 1.46 -1.74", "O 1.74 -1.20 -1.76", "O 1.57 -3.77 -1.67", "O -1.15 1.21 -2.16", "W -2.39 2.64 -2.39", "W 2.92 2.54 -2.39", "O -0.88 -1.45 -2.17", "W 5.54 -0.04 -1.65", "O -1.11 -4.00 -1.74", "O 4.29 -1.42 -2.16", "W 0.31 5.18 -1.62", "O 4.32 3.76 -2.16", "W 0.27 0.02 -1.73", "O 5.17 5.19 0.05", "O -3.48 4.01 -1.73", "O 1.75 3.99 -2.11", "O -3.45 -1.22 -2.18", "W -2.28 -2.69 -2.40", "O -3.68 -3.74 -1.71"]}}, "orbital_levels_from_the_vacuum_eV": {"about": "A thin slab's edges differ from a thick crystal's, and may be those of either face. An empty level within 1.2 eV of the vacuum is left out.", "r²SCAN+rVV10": {"clean_slab_over_the_whole_zone": {"highest_filled": -8.24, "lowest_empty": -6.9}, "free_adsorbate": {"highest_filled": -4.55}, "clean_slab_on_the_mesh": {"highest_filled": -8.37, "lowest_empty": -6.31}, "with_the_adsorbate_on_the_mesh": {"highest_filled": -4.31, "lowest_empty": -4.25, "shares_of_those_on_the_adsorbate": [0.0, 0.0]}}, "HSE06": {"clean_slab_over_the_whole_zone": {"highest_filled": -8.99, "lowest_empty": -6.78}, "free_adsorbate": {"highest_filled": -5.15}, "clean_slab_on_the_mesh": {"highest_filled": -9.12, "lowest_empty": -6.17}, "with_the_adsorbate_on_the_mesh": {"highest_filled": -4.5, "lowest_empty": -4.17, "shares_of_those_on_the_adsorbate": [0.0, 0.0]}}}, "notes_on_the_results": {"doubts": ["In HSE06, the DFT code gave the warning gap_may_close for the slab with the adsorbate.", "With the adsorbate the slab has little or no gap in r²SCAN+rVV10, so the energy may depend more than usual on the cell, the mesh and the functional."]}, "runs_below": "They are those on the slab with its adsorbate, and any that ran out of memory. The references' had like inputs, and are left out with their warnings. The first steps were stopped after six on purpose, which the DFT code can call a failure.", "run_times": ["run in the DFT code that needed more memory: 83 s on 8 vCPUs (AMD EPYC).", "relaxations with a learned potential, and not DFT (166 atoms): 80 s on one shared H100.", "search for poses with the learned potential PET-MAD-S 1.6.0 and D3, 2 runs (166 atoms): 1,751 to 2,765 s each on 16 vCPUs (AMD EPYC, Intel Xeon).", "r²SCAN+rVV10 first steps from several poses in the DFT code, 4 runs (166 atoms): 955 to 4,401 s each on 8 vCPUs (AMD EPYC, Intel Xeon).", "r²SCAN+rVV10 relaxation, 4 runs (166 atoms): 1,373 to 2,000 s each on 8 vCPUs (Intel Xeon).", "r²SCAN+rVV10 single point, 8 runs (166 atoms): 675 to 3,910 s each on 16 vCPUs (AMD EPYC, Intel Xeon).", "r²SCAN+rVV10 relaxation, 3 runs (166 atoms): 653 to 961 s each on 16 vCPUs (AMD EPYC, Intel Xeon).", "rev-vdW-DF2 and RPBE single points (166 atoms): 3,369 s on 16 vCPUs (Intel Xeon).", "HSE06 single point (166 atoms): 2,591 s on 32 vCPUs (AMD EPYC).", "run in the DFT code that needed more memory: 2,785 s on 16 vCPUs (Intel Xeon).", "r²SCAN+rVV10 single point, 3 runs (166 atoms): 724 to 2,241 s each on 60 vCPUs (AMD EPYC, Intel Xeon).", "rev-vdW-DF2 single point (166 atoms): 654 s on 60 vCPUs (AMD EPYC).", "RPBE single point (166 atoms): 922 s on 60 vCPUs (AMD EPYC)."]}